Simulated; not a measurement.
{"formula": "BaMoO4", "space_group": "I4_1/a", "property": "an error bar on a formation energy", "method": {"name": "BEEF-vdW's ensemble, starting from the crystal as relaxed in r²SCAN", "program": "VASP 6.6.1", "settings": {"compare": "elements"}, "run_in": "BEEF-vdW", "as_run": ["Energies in BEEF-vdW, by VASP. Each spread is one standard deviation over its ensemble of functionals, with the structures and densities held.", "The crystal was relaxed again in BEEF-vdW, without spin, as its ground state had no moments, and its volume grew by 5.2%."], "by_quantity": ["formation energy: BEEF-vdW, with its ensemble's spread"], "in_general": "The crystal, its elements and competing phases are relaxed in BEEF-vdW, a trained functional with an ensemble of variants (Wellendorff et al., 2012). Of our 124 nonmagnetic compounds, 65% had a measured enthalpy within one spread. BEEF-vdW's formation enthalpies were 0.18 eV per atom too shallow for insulators, 0.12 for carbides, nitrides and borides, and about right for intermetallics. The spread misses errors that all variants share, as in NiO. VASP gives the energies, their parts, forces and stresses, and ASE makes the ensemble's members from the parts. Our own scripts step the structures to their minima, take differences between phases, and work out the members' spread and shares."}, "notes": ["Energies in BEEF-vdW, by VASP. Each spread is one standard deviation over its ensemble of functionals, with the structures and densities held.", "It wasn't set against any competing phase."], "values": {"formation_energy_in_BEEF-vdW_in_eV_per_atom": -2.637, "spread_of_the_formation_energy_over_BEEF-vdW's_ensemble_in_eV_per_atom": 0.229}, "structure": {"origin_choice": 2, "cell": {"a": 5.615, "c": 12.761}, "sites": [["Ba", "4a", 0, 0.25, 0.125], ["Mo", "4b", 0, 0.25, 0.625], ["O", "16f", 0.1209, 0.0177, 0.7025]], "relaxed_in": "r²SCAN", "starting_structure": "a measured one from the Crystallography Open Database"}, "notes_on_the_results": {"notes": ["The crystal was relaxed again in BEEF-vdW, without spin, as its ground state had no moments, and its volume grew by 5.2%.", "Formation energy: −2.637 eV per atom, with a spread of 0.229, from bcc Ba (space group Im-3m), bcc Mo (space group Im-3m) and O₂ molecules."], "on_the_method": {"uncertainty_of_the_calculation": {"formation energy": "0.23 eV per atom"}}}, "run_times": {"this_calculation": ["VASP, BEEF-vdW single point, 2 runs (12 atoms): 29 s (32 k-points, light settings) and 2.0 min (128 k-points) on 16 vCPUs (AMD EPYC).", "The learned potential PET-OMat, finite-difference Hessian to precondition DFT's relaxation (12 atoms): 10 s on 4 vCPUs (AMD EPYC).", "VASP, BEEF-vdW relaxation (12 atoms, 32 k-points, 4 steps): 2.0 min on 16 vCPUs (AMD EPYC).", "VASP, BEEF-vdW single point with its error ensemble, 4 runs: from 14 s (1 atom, 19×19×19 k-mesh) to 4.4 min (2 atoms, 1 k-point, spin-polarised) on 16 vCPUs (AMD EPYC), summing to 7.1 min.", "Together these used 3.1 vCPU-hours."]}}